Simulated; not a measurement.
{"formula": "ScPd4In3", "space_group": "I4/mmm", "property": "electric field gradients and quadrupole couplings", "method": {"name": "r²SCAN", "program": "our DFT code", "known_error": "In our tests on 74 crystals, 83 quadrupole couplings of various elements lay typically 10% from the measured ones, and within 25% four times in five, though small ones can be far off."}, "notes": ["The gradients are for atoms at rest. Vzz is the tensor's principal value of largest size. A coupling is the size of eQVzz/h, for the isotope's tabulated quadrupole moment Q (Stone, IAEA, INDC(NDS)-0833, 2021). A site's number counts its element's sites in the structure's order.", "Spin–orbit coupling is left out, which can move the gradients at and beside In. In our tests it moved some heavy elements' by next to nothing, and Bi's in Bi₂Se₃ by over half.", "The gradient at Pd is what is left of large parts that cancel. In our repeats of gradients over 0.3 × 10²¹ V/m² that passed our other checks, our DFT code's and VASP's sizes differed by over a quarter at 3 of 36 sites of Pd and 12 of 55 of Pt."], "caution": "Some of these results are doubtful; see the notes after them.", "structure": {"cell": {"a": 4.592, "c": 13.229}, "sites": [["Sc", "2a", 0, 0, 0], ["Pd", "8g", 0, 0.5, 0.125], ["In", "2b", 0, 0, 0.5], ["In", "4e", 0, 0, 0.2504]], "relaxed_in": "r²SCAN", "starting_structure": "a calculated one from the Alexandria database"}, "values": {"sites": {"Sc": {"Vzz_1e21_V_per_m2": 0.49, "asymmetry": 0.0, "isotope": "45Sc", "quadrupole_coupling_size_MHz": 2.59, "highest_NQR_line_MHz": 0.555}, "Pd": {"Vzz_1e21_V_per_m2": 2.24, "asymmetry": 0.04, "isotope": "105Pd", "quadrupole_coupling_size_MHz": 35.8, "highest_NQR_line_MHz": 10.7}, "In1": {"Vzz_1e21_V_per_m2": 5.38, "asymmetry": 0.0, "Vzz_axis": "along c", "isotope": "115In", "quadrupole_coupling_size_MHz": 100, "highest_NQR_line_MHz": 16.7}, "In2": {"Vzz_1e21_V_per_m2": -2.66, "asymmetry": 0.0, "Vzz_axis": "along c", "isotope": "115In", "quadrupole_coupling_size_MHz": 49.7, "highest_NQR_line_MHz": 8.28}}}, "ground_state": {"method": "r²SCAN", "program": "our DFT code", "energy_above_hull_meV_per_atom": 0, "magnetic_order": "none"}, "notes_on_the_results": {"notes": ["By Löwdin's projections, In1's p orbital along the axis of Vzz holds 0.71 electrons, and the two across it 0.87 each on average; In2's p orbital along the axis of Vzz holds 0.80 electrons, and the two across it 0.72 each on average. These counts move charge from anions to cations, so they compare only between sites with like neighbours, and to about 0.03 electron. In our tests an imbalance of under 0.2 electron followed the gradient poorly.", "At Sc and Pd, a coarser mesh of k-points may change the gradient by up to a quarter, or by 0.04 × 10²¹ V/m² where it is small."]}, "run_times": {"this_property": ["Our DFT code, r²SCAN single point with electric field gradients (8 atoms, 3,087 k-points): 11 s on 16 vCPUs (AMD EPYC).", "Our DFT code, r²SCAN single point with electric field gradients (8 atoms, 1,600 k-points): 23 s on 4 vCPUs (AMD EPYC).", "Our DFT code, r²SCAN single point (8 atoms, 800 k-points): 13 s on 4 vCPUs (AMD EPYC).", "Together these used 5.3 vCPU-minutes."]}}